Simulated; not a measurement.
{"series": "The ions of TiMe₃₋ₙClₙ, in the gas", "what_changes": "the number of Me ligands that Cl replaces, n", "about": "These values are gathered from the members' own records, and the series may have further members that aren't given here. A pair of members is compared in the methods that have both. The methods disagree on it if two put it in opposite orders, each by more than any stated margin, and it's otherwise too close to tell if one is within that margin. Signs are counted likewise. A percentage is null where the mean size is within the margin. Agreement between methods doesn't show that they're right.", "quantities": [{"quantity": "the vertical ionisation energy, in eV", "methods_and_checks": ["Single points in PySCF, in a triple-zeta basis with diffuse functions (quadruple zeta for CCSD(T)), on ωB97X-D3(BJ) structures, with a shared spin–orbit shift and, unless the value is vertical, zero-point energy. A member may never have been made. The check that follows covers only the members that are marked as within it. On 24 measured vertical ionisation energies of transition metals' compounds (d⁰ and d¹⁰ halides and oxides, metallocenes and two carbonyls), ωB97M-V is off by a mean of 0.22 eV (2.3%), which passes the limit of 5% that was set beforehand, as do its trends."], "members": [{"member": "TiMe3", "ωB97M-V": 7.43, "PBE0-D3(BJ)": 7.31, "r²SCAN-D4": 7.14, "B2GP-PLYP-D3(BJ)": 7.29, "CCSD(T)": 7.36}, {"member": "TiMeCl2", "ωB97M-V": 8.79, "PBE0-D3(BJ)": 8.63, "r²SCAN-D4": 8.34, "B2GP-PLYP-D3(BJ)": 8.53, "CCSD(T)": 8.6}, {"member": "TiCl3", "note": "It's within the check. CCSD(T) is unsure, since its triples move it by 0.82 eV for this value.", "ωB97M-V": 9.45, "PBE0-D3(BJ)": 9.24, "r²SCAN-D4": 8.87, "B2GP-PLYP-D3(BJ)": 8.96, "CCSD(T)": 9.1}], "agreement": {"margin": 0.05, "all methods": {"on_each_member's_sign": {"agree": 3, "disagree": 0}, "on_each_pair's_order": {"agree": 3, "disagree": 0}}, "PBE0-D3(BJ) against ωB97M-V": {"on_each_member's_sign": {"agree": 3, "disagree": 0}, "on_each_pair's_order": {"agree": 3, "disagree": 0}, "mean_difference": -0.163, "mean_absolute_difference_as_percent_of_the_mean_size": 1.9, "mean_absolute_difference_in_changes_between_members_as_percent_of_their_mean_size": 4.5}, "r²SCAN-D4 against ωB97M-V": {"on_each_member's_sign": {"agree": 3, "disagree": 0}, "on_each_pair's_order": {"agree": 3, "disagree": 0}, "mean_difference": -0.44, "mean_absolute_difference_as_percent_of_the_mean_size": 5.1, "mean_absolute_difference_in_changes_between_members_as_percent_of_their_mean_size": 14.4}, "B2GP-PLYP-D3(BJ) against ωB97M-V": {"on_each_member's_sign": {"agree": 3, "disagree": 0}, "on_each_pair's_order": {"agree": 3, "disagree": 0}, "mean_difference": -0.297, "mean_absolute_difference_as_percent_of_the_mean_size": 3.5, "mean_absolute_difference_in_changes_between_members_as_percent_of_their_mean_size": 17.3}, "CCSD(T) against ωB97M-V": {"on_each_member's_sign": {"agree": 3, "disagree": 0}, "on_each_pair's_order": {"agree": 3, "disagree": 0}, "mean_difference": -0.203, "mean_absolute_difference_as_percent_of_the_mean_size": 2.4, "mean_absolute_difference_in_changes_between_members_as_percent_of_their_mean_size": 13.9}}}, {"quantity": "the adiabatic ionisation energy, in eV", "methods_and_checks": ["Single points in PySCF, in a triple-zeta basis with diffuse functions (quadruple zeta for CCSD(T)), on ωB97X-D3(BJ) structures, with a shared spin–orbit shift and, unless the value is vertical, zero-point energy. A member may never have been made. Each ion has the lowest form that any start reached. Other isomers weren't searched for, and may lie lower. The check that follows covers only the members that are marked as within it. On 23 measured adiabatic ionisation energies of transition metals' compounds (small oxides, carbonyls, Cp compounds and three monofluorides), ωB97M-V is off by a mean of 0.22 eV (2.9%), which passes the limit of 5% that was set beforehand, as do its trends."], "members": [{"member": "TiMe3", "ωB97M-V": 6.99, "PBE0-D3(BJ)": 6.91, "r²SCAN-D4": 6.77, "B2GP-PLYP-D3(BJ)": 6.86, "CCSD(T)": 6.91}, {"member": "TiMeCl2", "ωB97M-V": 8.41, "PBE0-D3(BJ)": 8.25, "r²SCAN-D4": 7.99, "B2GP-PLYP-D3(BJ)": 8.15, "CCSD(T)": 8.18}, {"member": "TiCl3", "note": "CCSD(T) is unsure, since its triples move it by 0.73 eV for this value.", "ωB97M-V": 9.18, "PBE0-D3(BJ)": 8.98, "r²SCAN-D4": 8.67, "B2GP-PLYP-D3(BJ)": 8.76, "CCSD(T)": 8.86}], "agreement": {"margin": 0.05, "all methods": {"on_each_member's_sign": {"agree": 3, "disagree": 0}, "on_each_pair's_order": {"agree": 3, "disagree": 0}}, "PBE0-D3(BJ) against ωB97M-V": {"on_each_member's_sign": {"agree": 3, "disagree": 0}, "on_each_pair's_order": {"agree": 3, "disagree": 0}, "mean_difference": -0.147, "mean_absolute_difference_as_percent_of_the_mean_size": 1.8, "mean_absolute_difference_in_changes_between_members_as_percent_of_their_mean_size": 5.5}, "r²SCAN-D4 against ωB97M-V": {"on_each_member's_sign": {"agree": 3, "disagree": 0}, "on_each_pair's_order": {"agree": 3, "disagree": 0}, "mean_difference": -0.383, "mean_absolute_difference_as_percent_of_the_mean_size": 4.7, "mean_absolute_difference_in_changes_between_members_as_percent_of_their_mean_size": 13.2}, "B2GP-PLYP-D3(BJ) against ωB97M-V": {"on_each_member's_sign": {"agree": 3, "disagree": 0}, "on_each_pair's_order": {"agree": 3, "disagree": 0}, "mean_difference": -0.27, "mean_absolute_difference_as_percent_of_the_mean_size": 3.3, "mean_absolute_difference_in_changes_between_members_as_percent_of_their_mean_size": 13.2}, "CCSD(T) against ωB97M-V": {"on_each_member's_sign": {"agree": 3, "disagree": 0}, "on_each_pair's_order": {"agree": 3, "disagree": 0}, "mean_difference": -0.21, "mean_absolute_difference_as_percent_of_the_mean_size": 2.6, "mean_absolute_difference_in_changes_between_members_as_percent_of_their_mean_size": 11.0}}}, {"quantity": "the adiabatic electron affinity, in eV", "methods_and_checks": ["Single points in PySCF, in a triple-zeta basis with diffuse functions (quadruple zeta for CCSD(T)), on ωB97X-D3(BJ) structures, with a shared spin–orbit shift and, unless the value is vertical, zero-point energy. A member may never have been made. Each ion has the lowest form that any start reached. Other isomers weren't searched for, and may lie lower. The check that follows covers only the members that are marked as within it. On 36 measured adiabatic electron affinities of transition metals' compounds (mostly oxides and carbonyls, with only two halides), ωB97M-V is off by a mean of 0.20 eV (9.8%), which passes the limit of 12% that was set beforehand, as do its trends."], "members": [{"member": "TiMe3", "note": "The singlet of TiMe3⁻ lies too close to its triplet to be sure of its spin.", "ωB97M-V": 0.52, "PBE0-D3(BJ)": 0.47, "r²SCAN-D4": 0.38, "B2GP-PLYP-D3(BJ)": 0.45, "CCSD(T)": 0.48}, {"member": "TiMeCl2", "ωB97M-V": 1.61, "PBE0-D3(BJ)": 1.51, "r²SCAN-D4": 1.38, "B2GP-PLYP-D3(BJ)": 1.47, "CCSD(T)": 1.45}, {"member": "TiCl3", "ωB97M-V": 2.18, "PBE0-D3(BJ)": 2.04, "r²SCAN-D4": 1.84, "B2GP-PLYP-D3(BJ)": 2.0, "CCSD(T)": 1.96}], "agreement": {"margin": 0.05, "all methods": {"on_each_member's_sign": {"agree": 3, "disagree": 0}, "on_each_pair's_order": {"agree": 3, "disagree": 0}}, "PBE0-D3(BJ) against ωB97M-V": {"on_each_member's_sign": {"agree": 3, "disagree": 0}, "on_each_pair's_order": {"agree": 3, "disagree": 0}, "mean_difference": -0.0967, "mean_absolute_difference_as_percent_of_the_mean_size": 6.7, "mean_absolute_difference_in_changes_between_members_as_percent_of_their_mean_size": 5.4}, "r²SCAN-D4 against ωB97M-V": {"on_each_member's_sign": {"agree": 3, "disagree": 0}, "on_each_pair's_order": {"agree": 3, "disagree": 0}, "mean_difference": -0.237, "mean_absolute_difference_as_percent_of_the_mean_size": 16.5, "mean_absolute_difference_in_changes_between_members_as_percent_of_their_mean_size": 12.0}, "B2GP-PLYP-D3(BJ) against ωB97M-V": {"on_each_member's_sign": {"agree": 3, "disagree": 0}, "on_each_pair's_order": {"agree": 3, "disagree": 0}, "mean_difference": -0.13, "mean_absolute_difference_as_percent_of_the_mean_size": 9.0, "mean_absolute_difference_in_changes_between_members_as_percent_of_their_mean_size": 6.6}, "CCSD(T) against ωB97M-V": {"on_each_member's_sign": {"agree": 3, "disagree": 0}, "on_each_pair's_order": {"agree": 3, "disagree": 0}, "mean_difference": -0.14, "mean_absolute_difference_as_percent_of_the_mean_size": 9.7, "mean_absolute_difference_in_changes_between_members_as_percent_of_their_mean_size": 10.8}}}, {"quantity": "the peak of the total cross section for ionisation by electrons, in Å²", "methods_and_checks": ["The binary-encounter-Bethe (BEB) model, on PySCF's Hartree–Fock orbitals with its threshold moved to DFT's ionisation energy, or on G₀W₀'s levels from ωB97X-D3(BJ). Both have core potentials beyond Ne. On 1 measured peak cross section of a transition metal's compound, BEB on Hartree–Fock's levels is off by 0.30 Å² (2.0%), but that is too few to judge."], "members": [{"member": "TiMe3", "BEB on Hartree–Fock's levels": 13.4, "BEB on G₀W₀'s levels": 14.9}, {"member": "TiMeCl2", "BEB on Hartree–Fock's levels": 12.4, "BEB on G₀W₀'s levels": 13.8}, {"member": "TiCl3", "BEB on Hartree–Fock's levels": 12.0, "BEB on G₀W₀'s levels": 13.5}], "agreement": {"BEB on G₀W₀'s levels against BEB on Hartree–Fock's levels": {"on_each_member's_sign": {"agree": 3, "disagree": 0}, "on_each_pair's_order": {"agree": 3, "disagree": 0}, "mean_difference": 1.47, "mean_absolute_difference_as_percent_of_the_mean_size": 11.6, "mean_absolute_difference_in_changes_between_members_as_percent_of_their_mean_size": 7.1}}}, {"quantity": "the mean static electronic polarisability, in Å³", "methods_and_checks": ["ωB97M-V without its VV10 term, in PySCF, with all electrons in x2c-TZVPPall and diffuse functions. The polarisability is the electronic part alone, from the dipole in small static fields. The check that follows covers only the members that are marked as within it. On 16 measured polarisabilities (of hydrides, halides, three metallocenes and OsO4), ωB97M-V is off by a mean of 0.31 Å³ (3.6%), which passes the limit of 6% that was set beforehand, as do its trends."], "members": [{"member": "TiMe3", "ωB97M-V": 12.6}, {"member": "TiMeCl2", "ωB97M-V": 11.7}, {"member": "TiCl3", "ωB97M-V": 11.4}]}]}